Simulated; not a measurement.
{"material": "amorphous Zr₅₂Al₂₄Si₁₉Hf₅ oxynitride with 36% N", "nominal_atomic_percent": {"Al": 9.25, "Hf": 1.93, "N": 22.12, "O": 39.32, "Si": 7.33, "Zr": 20.05}, "how_its_cells_were_made": "The learned potential PET-MAD-S 1.6 cooled 6 melts of about 100 atoms (starting temperature 3600 to 4200 K) at 79 to 93 K/ps, with its pressure corrected to DFT's, to 45% of their starting temperature, and then to 300 K in a few ps. VASP, in r²SCAN+rVV10 without spin, then relaxed each glass's atoms and volume at 0 K. Springs kept the hot anions from pairing. So fast a quench leaves more disorder than a real glass has, and the composition may really crystallise or unmix.", "cell": "Number 5 of 6. One cell's values scatter about the glass's.", "atoms_in_the_cell": {"Al": 9, "Hf": 2, "N": 21, "O": 38, "Si": 7, "Zr": 19}, "structure": {"method": "A learned potential's quench, last relaxed in r²SCAN+rVV10 by our DFT code.", "cubic_cell_side_angstrom": 10.575, "positions_angstrom": {"Al": [[7.54, 6.85, 2.65], [7.96, 7.14, 7.0], [4.54, 0.64, 6.93], [5.85, 6.16, 5.14], [6.11, 4.89, 0.24], [9.84, 8.51, 1.77], [3.28, 7.36, 3.45], [7.34, 1.17, 7.8], [3.66, 2.86, 9.09]], "Hf": [[1.42, 2.45, 4.42], [0.45, 5.67, 2.16]], "N": [[1.33, 3.63, 2.58], [0.02, 3.92, 8.16], [8.51, 10.49, 5.38], [7.16, 2.84, 4.76], [5.27, 4.54, 6.0], [10.11, 2.88, 5.39], [5.55, 10.54, 3.63], [4.55, 1.78, 5.53], [7.04, 5.6, 3.86], [8.41, 8.79, 0.49], [7.16, 7.28, 8.66], [5.28, 1.19, 0.9], [4.82, 4.64, 1.65], [10.22, 4.65, 0.28], [1.21, 8.84, 6.55], [2.9, 1.35, 3.13], [0.73, 6.99, 9.01], [9.64, 7.71, 6.66], [2.41, 8.84, 4.09], [8.84, 3.56, 2.94], [4.86, 6.12, 10.05]], "O": [[1.79, 6.4, 3.47], [1.48, 0.41, 5.12], [9.78, 1.87, 10.5], [1.44, 6.31, 6.47], [4.69, 6.53, 7.45], [0.75, 7.51, 1.17], [3.97, 1.2, 8.52], [3.89, 7.29, 1.82], [8.5, 10.37, 8.21], [7.49, 4.83, 9.47], [2.61, 9.94, 1.06], [4.19, 6.6, 4.73], [4.97, 2.69, 3.17], [6.18, 10.55, 7.03], [6.69, 7.65, 5.81], [8.7, 2.37, 7.64], [8.06, 0.72, 2.14], [2.47, 3.8, 5.34], [3.77, 9.79, 6.32], [3.01, 4.27, 8.26], [0.44, 1.26, 7.37], [0.13, 9.97, 1.07], [10.35, 8.92, 3.44], [0.17, 9.71, 9.06], [10.09, 5.83, 4.19], [7.08, 6.19, 1.04], [5.52, 9.31, 0.01], [7.08, 3.34, 0.83], [7.08, 8.48, 3.13], [7.29, 1.49, 9.61], [6.24, 2.64, 7.38], [7.76, 5.37, 6.68], [9.22, 6.82, 2.07], [3.27, 8.89, 9.29], [2.41, 5.33, 0.67], [2.81, 2.39, 10.56], [5.31, 3.37, 9.68], [0.04, 1.27, 3.11]], "Si": [[2.35, 9.65, 5.6], [5.79, 2.92, 5.81], [10.24, 2.64, 7.08], [4.48, 1.29, 3.89], [6.21, 2.22, 0.01], [0.6, 7.43, 7.38], [3.95, 5.94, 0.93]], "Zr": [[6.03, 5.03, 7.93], [8.66, 1.47, 4.06], [10.21, 2.78, 1.72], [6.67, 9.59, 5.12], [6.54, 10.04, 1.8], [3.23, 5.3, 6.28], [1.22, 5.03, 9.42], [1.42, 8.7, 10.24], [6.63, 3.83, 2.88], [8.78, 4.53, 4.95], [1.49, 10.29, 2.8], [3.95, 0.08, 10.37], [3.29, 3.11, 1.83], [9.03, 3.47, 9.47], [8.43, 6.88, 10.26], [10.04, 10.11, 6.87], [0.52, 7.57, 4.71], [9.2, 10.5, 10.13], [5.13, 7.83, 9.07]]}}, "density": {"method": "The volume that VASP's r²SCAN+rVV10 gave after the learned potential's quench.", "known_error": "It was 4% from the measured density (root mean square) in 45 oxide glasses and dense films.", "g_per_cm3": 4.82}, "thermal_conductivity": {"method": "Calculated by the harmonic theory of Allen and Feldman, in r²SCAN+rVV10 without spin, by our plane-wave PAW DFT code. That relaxed the cell's atoms again at its volume, to 0.003 eV/Å, and found its force constants by perturbation theory, at 500 eV and Γ. They were interpolated to 4×4×4 wavevectors, with the long-ranged forces of the Born charges. A mode's diffusivity sums its couplings to the others by the heat flux, and we gave that sum's delta function a Gaussian's standard deviation of 1.4 meV, which is four spacings of the lower half of the modes. The modes have Bose–Einstein statistics, and the structure is frozen at every temperature. Anharmonicity, the long free paths of sound waves, any electrons' heat and a film's interfaces are left out.", "known_error": "It usually reads low, and it failed its check on films. For about 55 bulk oxide glasses at room temperature, it gave a median 0.8 of the measured value, and 0.65 to 1.1 for eight in ten. About a quarter of those were measured as diffusivities, which we multiplied by our own heat capacities. For 19 oxide and nitride films the median was 0.8 too, but that range was 0.5 to 1.6, and it predicted the changes between one laboratory's films no better than assuming none. In–Zn and In–Ga–Zn oxides read 0.45 to 0.75, and no oxide of Hf or Zr could be checked. Other temperatures are nearly unchecked, and the cold values can be much lower still, as Si₃N₄'s was at 100 K.", "at_300_k_w_per_m_k": 0.906, "along_x_y_and_z_at_300_k_w_per_m_k": [0.879, 0.883, 0.958], "by_temperature_w_per_m_k": {"100 K": 0.415, "150 K": 0.598, "200 K": 0.734, "250 K": 0.834, "300 K": 0.906, "400 K": 1.0, "500 K": 1.05, "600 K": 1.09}}, "dielectric_response": {"method": "Perturbation theory in r²SCAN+rVV10 by our DFT code, on a shifted 2×2×2 mesh, with the ions' part from the harmonic modes at Γ. One soft mode can dominate that part in a cell.", "known_error": "These weren't themselves checked against measurements. In 356 oxide cells both constants were a median 2% above those of a method in VASP, whose static constant erred by about 25% against measured oxides. That one was 1.6 to 1.8 times too high for five of nine films with much La or Zr, and only 0.4 to 0.6 of the four highest measured constants, those of Nb₂O₅, SrTa₂O₆, LaLuO₃ and a bismuth borate.", "electronic_dielectric_constant": 4.76, "static_dielectric_constant": 19.6, "mean_born_charges_e": {"Al": 2.9, "Hf": 5.03, "N": -2.86, "O": -2.39, "Si": 3.35, "Zr": 4.8}}, "run_times": ["r²SCAN+rVV10 relaxation, perturbation theory with a field and Allen–Feldman sums in our DFT code (96 atoms): 423 s on 16 vCPUs (AMD EPYC)."]}